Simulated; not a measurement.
{"formula": "Ca3Zn3Te2O12", "space_group": "Ia-3d", "property": "point defect", "of": {"defect": "N on O's site"}, "method": {"name": "HSE06 supercell at one k-point, with the atoms held where r²SCAN left them after a search in PBEsol, and corrected for its size", "program": "VASP 6.6.1, with our DFT code for the band gap and the permittivities, and pydefect 0.10.1 for the correction"}, "notes": ["Charges from +1 to −1 were calculated, in a supercell of 80 atoms whose images lie 10.9 Å apart. There, at one mean-value k-point, away from Γ, VASP relaxed ten defect structures with PBEsol, and then, with r²SCAN, the best at each charge that the defect held. A relaxation stops, often at its first step in the second functional, once it is predicted to gain under 4 meV more in the first or 8 meV in the second, and that gain is counted. One that runs out of steps may have up to 50 meV left. The size correction (after Kumagai and Oba) uses a static permittivity of 10.1.", "VASP then ran HSE06 on three of the defect's structures and on the perfect cell, with the atoms held. Those are the states that were stable in r²SCAN or might become so, and the hybrid hasn't tested any other charge. The valence-band top is the perfect cell's highest level, moved by r²SCAN's step from its k-point to the true top, and the gap of 4.2 eV is HSE06's by our DFT code. These values leave out spin–orbit coupling, which hardly changes the ground state's gap.", "Each charge's spin was chosen at a k-point that splits degenerate levels, and in PBEsol unless another came close there, so a higher one may be the true one. Only the nearest neighbours are listed, so longer bonds may be left out.", "The remaining notes are on the crystal's structure and ground state.", "The gap in r²SCAN is typically 20 to 30% too narrow, by our tests."], "caution": "Some of these results are doubtful; see the notes after them.", "structure": {"cell": {"a": 12.575}, "sites": [["Ca", "24c", 0.125, 0, 0.25], ["Zn", "24d", 0.375, 0, 0.25], ["Te", "16a", 0, 0, 0], ["O", "96h", 0.0268, 0.0499, 0.6429]], "relaxed_in": "r²SCAN", "starting_structure": "a measured one from the Crystallography Open Database"}, "values": {"host_band_gap_eV": 4.23, "stable_charges": [1, 0, -1], "transition_levels": [{"charges": "+1/0", "above_valence_band_eV": 1.24, "below_conduction_band_eV": 2.99}, {"charges": "0/-1", "above_valence_band_eV": 2.57, "below_conduction_band_eV": 1.66}]}, "ground_state": {"method": "r²SCAN", "program": "our DFT code", "energy_above_hull_meV_per_atom": 0, "magnetic_order": "none"}, "notes_on_the_results": {"notes": ["As the Fermi level rises through the gap, the defect's charge goes from +1 to 0, then −1. (+1/0) lies 1.24 eV above the valence-band top and 2.99 eV below the conduction-band bottom. (0/−1) lies 2.57 eV above the valence-band top and 1.66 eV below the conduction-band bottom.", "Counting from the valence-band top, the study from r²SCAN's energies, in the same gap, has (+1/0) at 1.35 eV; (0/−1) at 2.64 eV.", "At a charge of −1, it has 1 Zn at 1.87 Å, 1 Te at 1.91 Å and 2 Ca at 2.39 Å, where O had 1 Zn at 1.93 Å, 1 Te at 1.93 Å and 2 Ca at 2.42 to 2.55 Å. At a charge of 0, with one unpaired electron and 80% of the atoms' spin on one N, it has 1 Zn at 1.92 Å, 1 Te at 2.00 Å and 2 Ca at 2.52 to 2.57 Å, where O had 1 Zn at 1.93 Å, 1 Te at 1.93 Å and 2 Ca at 2.42 to 2.55 Å. At a charge of +1, with two unpaired electrons and 76% of the atoms' spin on one N, it has 1 Zn at 1.96 Å, 1 Te at 2.06 Å and 2 Ca at 2.68 to 2.81 Å, where O had 1 Zn at 1.93 Å, 1 Te at 1.93 Å and 2 Ca at 2.42 to 2.55 Å.", "HSE06 often makes so wide a gap too narrow, by a few tenths of an eV or, in the widest, by over 2 eV, so levels may lie further from one edge or both than is given, and one just inside the true gap may be missed."], "on_the_method": {"known_error": "Only two deep acceptors' levels were checked, which were 0.06 and 0.13 eV deeper than measured."}}, "run_times": {"this_property": ["Our DFT code, r²SCAN single point (80 atoms, 3×3×3 k-mesh): 11 s on 16 vCPUs (AMD EPYC).", "Our DFT code, HSE06 single point (80 atoms, 2×2×2 k-mesh): 2.8 min on 32 vCPUs (AMD EPYC).", "Our DFT code, r²SCAN single point with band energies (80 atoms, 3×3×3 k-mesh, bands at 4 k-points): 17 s on 16 vCPUs (AMD EPYC).", "Our DFT code, r²SCAN DFPT Γ-point phonons, permittivity and Born charges with their ground state (80 atoms, 3×3×3 k-mesh, further k-points of its own for the field's response): 24 min on 16 vCPUs (Intel Xeon).", "pydefect, finite-size charge corrections, 11 runs: 2 s each on 4 vCPUs, summing to 22 s.", "Its runs, timed or not, include those on the perfect crystal, and the semilocal search for the defect's structures."]}}